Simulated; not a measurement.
{"formula": "TmCuSn", "space_group": "P6_3/mmc", "property": "surface energy and work function", "of": {"face": "(2 1 -3 0)", "termination": "Cu (out of CuSn), with Sn (out of CuSn) at 0.49 Å and 2 Tm at 0.97 Å beneath it as cut"}, "method": {"name": "r²SCAN on a slab", "program": "our DFT code", "known_error": "In our r²SCAN tests, work functions were 0.2 eV too low on average and up to 0.7 (37 faces of 16 crystals), and five elements' mean surface energies within 21% of measurement; compounds' are untested."}, "notes": ["The surface stress is rough: in our test on one face of a metal, it went from 0.8 to 1.9 N/m with the mesh and the thickness.", "The cut isn't flat, but goes round some atoms.", "The cut breaks 18.6 Tm–Cu (3.15 Å), 13.9 Tm–Sn (3.15 Å) and 7.0 Cu–Sn (2.57 Å) bonds per nm², for the two new faces together.", "The slab is bare and stoichiometric. A learned potential (PET-OMat) chose its cut and starting positions, from which r²SCAN relaxed it, with its middle held. A reconstruction may have been missed, and no other thickness was tried.", "The values leave out spin–orbit coupling.", "The remaining notes are on the crystal's structure and ground state.", "A real form can lie above another if it is made at high pressure or temperature. DFT can also misrank two forms, as r²SCAN puts rutile above anatase, and hcp Co above bcc.", "Tm is calculated as trivalent, with its 4f electrons held in the core, so their moment and levels are left out. Its PAW file is pslibrary's, regenerated with an added f projector that was set by agreement with VASP.", "The ground state's values with spin–orbit coupling are our DFT code's without it, plus the changes that VASP finds in r²SCAN, since our DFT code can't add it with our PAW files that hold 4f electrons in the core."], "caution": "Some of these results are doubtful; see the notes after them.", "structure": {"cell": {"a": 4.448, "c": 7.311}, "sites": [["Tm", "2a", 0, 0, 0], ["Cu", "2c", "1/3", "2/3", 0.25], ["Sn", "2d", "1/3", "2/3", 0.75]], "relaxed_in": "r²SCAN", "starting_structure": "a calculated one from the Materials Project", "slab": {"atoms": 42, "thickness_A": 10.2, "surface_cell": {"a": 7.31, "b": 11.77, "gamma": 90.0}}}, "values": {"surface_energy_J_per_m2": 1.48, "work_function_eV": 4.12, "tensile_surface_stress_averaged_over_directions_N_per_m": 0.5, "outer_atoms_move_out_from_slab_middle_A": {"Cu": -0.35}}, "ground_state": {"method": "r²SCAN", "program": "our DFT code", "energy_above_hull_meV_per_atom": 87, "magnetic_order_without_4f_moments": "none"}, "notes_on_the_results": {"notes": ["Relaxed in a learned potential, the crystal itself gains a little by distorting, which may have lowered this surface energy by up to 0.13 J/m².", "Another cut of this face gives 1.42 J/m².", "The remaining notes are on the crystal's structure and ground state.", "The crystal lies 87 meV per atom above another structure of this formula, one built by analogy with a form of TmAuSn, in space group F-43m."]}, "run_times": {"this_property": ["The learned potential PET-OMat, first guess at the structure, which DFT may not use (6 atoms): 8 s on 4 vCPUs (AMD EPYC).", "The learned potential PET-OMat, screening and relaxations of candidate slabs, 2 runs (at most 112 atoms): 2.5 min (1 face) and 4.0 min (13 faces) on 16 vCPUs (AMD EPYC).", "Our DFT code, r²SCAN relaxation in a fixed cell, 2 runs (42 atoms, 20 k-points, cell with vacuum): 1.9 min (5 steps) and 4.2 min (6 steps) on 16 vCPUs (Intel Xeon).", "Our DFT code, r²SCAN single point, 3 runs: from 79 s (6 atoms, 1,800 k-points) to 4.2 min (42 atoms, 40 k-points, cell with vacuum) on 16 vCPUs (Intel Xeon), summing to 7.7 min.", "Together these used 5.4 vCPU-hours.", "These runs were for 2 cuts of its faces together."]}}